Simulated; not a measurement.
{"formula": "Mg6AlBi", "space_group": "Amm2", "property": "orbital make-up of the electronic states", "method": {"name": "r²SCAN, with Löwdin's projections of the states", "program": "our DFT code", "known_error": "In our tests on 61 crystals, our DFT code and VASP agreed within 0.05 eV on a centre and 1 point on a share nine times in ten, but another choice of orbitals often changes a share by 10 to 60% of itself, and typically moves a centre by 0.1 eV, or by 0.3 for an early metal's d and 0.7 for a metal's p."}, "notes": ["Our DFT code projects the states on free atoms' orbitals, made orthogonal by Löwdin's method, and our own script averages over energy, so counts and shares are approximate.", "A shell's centre is the mean energy of the middle 80% of its filled states, over all its element's atoms, and its marks are the means around their 10% and 90% points. Its count includes its share of the bonds, so a formally empty shell has one too.", "Energies are from the Fermi level, and states are counted down to −17 eV. A shell may have gaps between its marks, so its centre is a mean and needn't be a level. Weight in a distant band can pull a mark far out, and the centre too.", "Densities of states are of both spins, and are converged to about 5%, except beside narrow peaks and in dips. Those at the Fermi level are averaged over about 0.1 eV, so beside a steep edge they take in its tail.", "These states are calculated without spin–orbit coupling, which would split Bi 6p."], "caution": "Some of these results are doubtful; see the notes after them.", "values": {"filled_shells": {"Al 3p": {"electrons_per_atom": 3.2, "centre_eV": -2.68, "lower_mark_eV": -5.7, "upper_mark_eV": -0.6}, "Bi 6s": {"electrons_per_atom": 1.9, "centre_eV": -11.45, "lower_mark_eV": -12.0, "upper_mark_eV": -5.4}, "Bi 6p": {"electrons_per_atom": 4.4, "centre_eV": -3.48, "lower_mark_eV": -5.9, "upper_mark_eV": -0.9}}, "states_at_the_fermi_level_per_eV_per_atom": 0.36, "mean_states_per_eV_per_atom_in_ranges_from_the_fermi_level": {"−1.5 to 0 eV": 0.36, "−0.3 to 0 eV": 0.33, "0 to 0.3 eV": 0.42, "0 to 1.5 eV": 0.44}, "shares_at_the_fermi_level_percent": {"Al 3p": 18, "Bi 6p": 11, "Bi 6s": 1, "the rest": 71}, "states_at_the_fermi_level_per_eV_per_atom_of_its_element": {"Al 3p": 0.51, "Bi 6s": 0.031, "Bi 6p": 0.3}}, "structure": {"cell": {"a": 5.245, "b": 6.252, "c": 11.042}, "sites": [["Mg", "2a", 0, 0, 0], ["Mg", "2b", 0.5, 0, 0.1666], ["Mg", "4d", 0, 0.2457, 0.2477], ["Mg", "4e", 0.5, 0.2458, 0.4221], ["Al", "2a", 0, 0, 0.4826], ["Bi", "2b", 0.5, 0, 0.6724]], "relaxed_in": "r²SCAN", "starting_structure": "a calculated one from the Alexandria database"}, "ground_state": {"method": "r²SCAN", "program": "our DFT code", "energy_above_hull_meV_per_atom": 118, "magnetic_order": "none"}, "notes_on_the_results": {"notes": ["Within 1.5 eV of the Fermi level the density of states, per eV and atom and averaged over about 0.1 eV, is highest (0.51) at +1.10 eV. Within 1.5 eV of the Fermi level it is lowest (0.32) at −0.25 eV.", "The rest of the states lies in shells that aren't named, such as most elements' outer s, or in no orbital, as between the atoms. At the Fermi level it is so large that the named shells are a poor description. Most metals' empty p shells aren't projected on, so their neighbours' counts and shares take in part of that weight."]}, "run_times": {"this_property": ["Our DFT code, r²SCAN single point with density of states (8 atoms, 7×7×7 k-mesh, 1,872-point k-mesh for the density of states): 15 s on 16 vCPUs (AMD EPYC)."]}}